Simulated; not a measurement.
{"formula": "BaPt6B4", "space_group": "P-3m1", "property": "plasma frequency and Fermi velocity", "method": {"name": "r²SCAN", "program": "The DFT code and BoltzTraP2 26.3.1", "known_error": "In our tests on 28 metals, its plasma frequencies missed the measured ones by 13% in the median and were mostly too high, most of all in the magnets Fe and FeSn, at 1.7 and 2.6 times the measured."}, "notes": ["BoltzTraP2 interpolated the bands from 148 irreducible k-points. The sums over the Fermi surface are at 300 K, without spin–orbit coupling. The plasma frequency is Drude's, unscreened. All electrons are taken to have one mean free path λ, which isn't calculated. Correlations that make electrons heavier are left out."], "values": {"plasma_frequency_eV": 4.11, "rms_fermi_velocity_1e5_m_per_s": 6.17, "resistivity_times_mean_free_path_1e-16_ohm_m2": 18.7, "lowest_plasma_frequency_eV": 4.03, "highest_plasma_frequency_eV": 4.26, "resistivity_times_mean_free_path_along_best_axis_1e-16_ohm_m2": 17.8, "resistivity_times_mean_free_path_along_worst_axis_1e-16_ohm_m2": 19.3}, "structure": {"cell": {"a": 6.221, "c": 5.257}, "sites": [["Ba", "1a", 0, 0, 0], ["Pt", "6i", 0.4815, 0.5185, 0.2515], ["B", "2d", "1/3", "2/3", 0.575], ["B", "2d", "1/3", "2/3", 0.923]], "relaxed_in": "r²SCAN", "starting_structure": "a calculated one from the Materials Project"}, "ground_state": {"method": "r²SCAN", "program": "dft", "energy_above_hull_meV_per_atom": 4, "magnetic_order": "none"}, "notes_on_the_results": {"notes": ["The plasma frequency is 4.03 eV in the ab plane and 4.26 along c, with a root mean square of 4.11. On their own k-mesh, these sums have 0.27 states per eV and atom at the Fermi level.", "The resistivity times λ is 19.3 × 10⁻¹⁶ Ω m² in the ab plane and 17.8 along c, with a harmonic mean of 18.7."]}, "run_times": {"this_property": ["r²SCAN single point with band energies, 3 runs (11 atoms, 384 k-points): from 8 s (bands at 62 k-points) to 21 s (bands at 320 k-points) on 16 vCPUs (AMD EPYC), summing to 40 s.", "BoltzTraP2, band interpolation and Boltzmann transport, 2 runs (11 atoms, 4 bands): 7 s (148 irreducible k-points) and 8 s (62 irreducible k-points) on 4 vCPUs (Intel Xeon).", "Together these used 12 vCPU-minutes."]}}